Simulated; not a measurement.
{"formula": "Ba2SnS4", "space_group": "Ama2", "property": "second-order optical susceptibility", "method": {"name": "r²SCAN perturbation theory to third order, for the electrons at low frequency with the ions held, on the structure from r²SCAN+rVV10", "program": "The DFT code, with our own scripts for the figures over directions", "known_error": "In our tests on 17 crystals with gaps over 1.5 eV in r²SCAN, a main entry was typically 15% from the one measured with infrared light and at worst 3 times it, in NaNO₂, and small entries were far rougher."}, "notes": ["The response has local fields but no excitons, and keeps r²SCAN's own gap, which is about 3.0 eV on its k-mesh, though a mesh can miss the band edges.", "d is half of χ⁽²⁾, in Voigt's notation with x, y and z along a, b and c. Symmetry, and Kleinman's at low frequency, gives the entries that aren't listed, and all change sign in the inverted crystal.", "A powder's d is Kurtz and Perry's root mean square over orientations, which ignores phase matching. The largest d is a size, without its sign.", "Miller's ratio is the powder's d over the cube of the mean linear susceptibility.", "Where a cation has a lone pair, as Pb, Bi and Sn can, r²SCAN can greatly overstate the polar distortion, as it did in PbTiO₃ and Sn₂P₂S₆.", "The values leave out spin–orbit coupling.", "The remaining notes are on the crystal's structure and ground state.", "The gap in r²SCAN+rVV10 is typically 20 to 30% too narrow, by our tests."], "caution": "The crystal's structure or ground state is in some doubt; see the notes after the results.", "structure": {"cell": {"a": 10.34, "b": 10.694, "c": 7.582}, "sites": [["Ba", "4a", 0, 0, 0], ["Ba", "4b", 0.25, 0.1885, 0.4589], ["Sn", "4b", 0.25, 0.2795, 0.9715], ["S", "4b", 0.25, 0.0791, 0.8226], ["S", "4b", 0.25, 0.4335, 0.7413], ["S", "8c", 0.0591, 0.2819, 0.1529]], "relaxed_in": "r²SCAN+rVV10", "starting_structure": "a calculated one from the Open Quantum Materials Database"}, "values": {"powder_d_pm_per_V": 10.2, "largest_d_with_pump_and_harmonic_polarised_alike_pm_per_V": 15.4, "light_polarised_for_that_d": "at θ = 51° from z and φ = 90° from x", "d_pm_per_V": {"d32": -12.3, "d31": 11.1, "d33": -5.25}, "refractive_indices_for_light_polarised": {"along a": 2.174, "along b": 2.125, "along c": 2.211}, "miller_ratio_pm_per_V": 0.2}, "ground_state": {"method": "r²SCAN+rVV10", "program": "dft", "energy_above_hull_meV_per_atom": 13, "magnetic_order": "none"}, "notes_on_the_results": {"notes": ["The remaining notes are on the crystal's structure and ground state.", "The crystal lies 13 meV per atom above another structure of this formula, one from the Materials Project in space group P2_1/c."]}, "run_times": {"this_property": ["r²SCAN DFPT Raman tensors and χ⁽²⁾ with their ground state (14 atoms, 48 k-points, further k-points of its own for the field's response): 4.2 min on 16 vCPUs (Intel Xeon)."]}}